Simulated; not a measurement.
{"formula": "AsSeS", "space_group": "C2/m", "property": "spin–orbit splittings at the band edges", "method": {"name": "r²SCAN with spin–orbit coupling", "program": "dft", "known_error": "In our tests on 11 semiconductors with no atom heavier than tellurium, r²SCAN's split-off energies were typically 5% under the measured ones (in Carrier and Wei, arXiv:cond-mat/0403409), while its gaps are usually too narrow, and its spin splittings have had only one test against measurement (Sakano et al., arXiv:1205.3005)."}, "notes": ["The bands, and so the gap, were made self-consistent with spin–orbit coupling, with no atom moved.", "The crystal has an inversion, which with time reversal keeps every level twofold, so no band's spins are split.", "Coordinates of k are in the reciprocal axes of the conventional cell."], "caution": "The crystal's structure or ground state is in some doubt; see the notes after the results.", "values": {"r²SCAN_gap_without_the_coupling_eV": 0.35, "r²SCAN_gap_with_the_coupling_eV": 0.34, "valence_top_at": "near k = (0.92, 0.39, −0.44)", "conduction_bottom_at": "zone-boundary point k = (1, 0, −0.5)", "valence_spin_splitting_meV": 0, "valence_spin_splitting_coefficient_α_eV_Å": 0, "conduction_spin_splitting_meV": 0, "conduction_spin_splitting_coefficient_α_eV_Å": 0}, "structure": {"cell": {"a": 10.626, "b": 3.781, "c": 8.668, "beta": 128.7}, "sites": [["As", "4i", 0.2349, 0, 0.1699], ["Se", "4i", 0.4345, 0, 0.1259], ["S", "4i", 0.1203, 0, 0.5642]], "relaxed_in": "r²SCAN+rVV10", "starting_structure": "a calculated one from the Alexandria database"}, "ground_state": {"method": "r²SCAN+rVV10", "program": "dft", "energy_above_hull_meV_per_atom": 110, "magnetic_order": "none"}, "notes_on_the_results": {"notes": ["Without the coupling, neither edge is a threefold level that lies clear of the other bands, so no split-off energy is given.", "The remaining notes are on the crystal's structure and ground state.", "In r²SCAN+rVV10, a gap as narrow as this crystal's is often half the real one, or less."]}, "run_times": {"this_property": ["r²SCAN single point, 2 runs (6 atoms): 6 s (72 k-points) and 7 s (300 k-points) on 4 vCPUs.", "r²SCAN single point with band energies, 3 runs (6 atoms, 180 k-points): from 7 s (bands at 75 k-points) to 36 s (bands at 272 k-points) on 4 vCPUs, summing to 52 s.", "r²SCAN+SOC single point with band energies (6 atoms, 120 k-points, with a search for the band edges over many further k-points): 7 s on 16 vCPUs (AMD EPYC).", "Together these used 6.2 vCPU-minutes."]}}